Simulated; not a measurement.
{"formula": "C20H22N2NiO10S2", "space_group": "P-1", "property": "effective masses", "method": {"name": "r²SCAN+rVV10 without spin–orbit coupling or phonons, as the bare bands' conductivity masses, averaged over each edge's carriers at 300 K", "program": "The DFT code and BoltzTraP2 26.3.1", "known_error": "We have no test on magnets or on bands as narrow as its electrons' and holes', whose masses depend strongly on the functional, and whose real carriers often hop as small polarons."}, "notes": ["A carrier's mass is the harmonic mean over directions.", "The distance to the next band is the least at one k-point, among the states within 0.1 eV of the edge.", "A density-of-states mass is that of one band with both spins which would hold as many carriers.", "The moments are held in their order, which a real crystal may have lost at 300 K. Another order, even of nearly the same energy, can halve or double a heavy mass.", "Values are capped at 50 mₑ. A heavier mass is only rough, and the interpolation's noise can make it far too light.", "Coordinates of k are in the reciprocal axes of the conventional cell.", "The remaining notes are on the crystal's structure and ground state.", "Without a U, the gap in r²SCAN+rVV10 of a compound with moments on an open d shell can be several times too narrow.", "r²SCAN+rVV10 can choose the wrong magnetic order, or give one to a crystal that really has none."], "caution": "Some of these results are doubtful; see the notes after them.", "structure": {"cell": {"a": 8.264, "b": 8.543, "c": 9.072, "alpha": 101.6, "beta": 90.37, "gamma": 117.93}, "sites": [["N", "2i", 0.0077, 0.8222, 0.8174], ["H", "2i", 0.068, 0.066, 0.3331], ["H", "2i", 0.0712, 0.2798, 0.5608], ["H", "2i", 0.0841, 0.4653, 0.7377], ["H", "2i", 0.0847, 0.6914, 0.9493], ["H", "2i", 0.202, 0.333, 0.9449], ["H", "2i", 0.2502, 0.1877, 0.8564], ["H", "2i", 0.2516, 0.952, 0.1369], ["H", "2i", 0.3369, 0.0735, 0.0198], ["H", "2i", 0.3954, 0.8563, 0.4716], ["H", "2i", 0.4593, 0.4275, 0.1852], ["H", "2i", 0.468, 0.7738, 0.7], ["Ni", "1a", 0, 0, 0], ["C", "2i", 0.0038, 0.5685, 0.5659], ["C", "2i", 0.0337, 0.1717, 0.3236], ["C", "2i", 0.0359, 0.2933, 0.4506], ["C", "2i", 0.0504, 0.566, 0.7134], ["C", "2i", 0.0506, 0.6933, 0.8343], ["C", "2i", 0.4268, 0.6473, 0.3165], ["C", "2i", 0.429, 0.7466, 0.4617], ["C", "2i", 0.4614, 0.5027, 0.2974], ["C", "2i", 0.4666, 0.699, 0.588], ["C", "2i", 0.4986, 0.4501, 0.4262], ["O", "2i", 0.1459, 0.2072, 0.8851], ["O", "2i", 0.2521, 0.0515, 0.0974], ["O", "2i", 0.2454, 0.7752, 0.1947], ["O", "2i", 0.3307, 0.5711, 0.0247], ["O", "2i", 0.4347, 0.1219, 0.8509], ["S", "2i", 0.3864, 0.7206, 0.1581]], "relaxed_in": "r²SCAN+rVV10", "starting_structure": "a measured one from the Crystallography Open Database"}, "values": {"electron_mass_mₑ": 4.8, "electron_masses_by_direction_mₑ": {"at 5° from [011]": 1.9, "at 19° from the normal to the bc plane": 9.2, "at 19° from [01−1]": "over 50"}, "electron_density_of_states_mass_mₑ": 5.3, "effective_density_of_conduction_states_at_300_K_per_cm3": 3.1e+20, "conduction_bottom_at": "zone-boundary point k = (0.5, −0.5, 0.5)", "distance_to_the_next_conduction_band_of_its_spin_eV": 0.56, "distance_to_the_conduction_bottom_of_the_other_spin_eV": 0.03, "hole_mass_mₑ": 29, "hole_masses_by_direction_mₑ": {"at 2° from [011]": 10, "at 2° from [01−1]": "over 50", "at 2° from the normal to the bc plane": "over 50"}, "hole_density_of_states_mass_mₑ": 10, "effective_density_of_valence_states_at_300_K_per_cm3": 8.4e+20, "valence_top_at": "zone-boundary point k = (0, 0, 0.5)", "distance_to_the_next_valence_band_of_its_spin_eV": 0.52, "distance_to_the_valence_top_of_the_other_spin_eV": 0.41}, "ground_state": {"method": "r²SCAN+rVV10", "program": "dft", "energy_above_hull_meV_per_atom": 185, "magnetic_order": "ferromagnetic", "kind_of_order_is_decided_in_this_method": false}, "notes_on_the_results": {"notes": ["Electrons, whose edge lies at the zone-boundary point k = (0.5, −0.5, 0.5): 1.93 mₑ at 5° from [011], 9.21 at 19° from the normal to the bc plane and 390 at 19° from [01−1], with a harmonic mean of 4.76. Their density-of-states mass, that of one band with both spins which would hold as many carriers as all their valleys do, is 5.34 mₑ. At the edge's own wavevector, the next band of its spin lies 0.74 eV higher. Among the states within 0.1 eV of the edge, that vertical distance falls to about 0.56 eV. The other spin's edge lies about 0.03 eV higher.", "Holes, whose edge lies at the zone-boundary point k = (0, 0, 0.5): 10.4 mₑ at 2° from [011], 190 at 2° from [01−1] and 2900 at 2° from the normal to the bc plane, with a harmonic mean of 29.4. Their density-of-states mass, that of one band with both spins which would hold as many carriers as all their valleys do, is 10.4 mₑ. At the edge's own wavevector, the next band of its spin lies 0.55 eV lower. Among the states within 0.1 eV of the edge, that vertical distance falls to about 0.52 eV. The other spin's edge lies about 0.41 eV lower.", "HSE06 puts the valence top in the other spin, so the holes' masses may differ from these.", "The remaining notes are on the crystal's structure and ground state.", "Its volume ends 5% smaller than in the measured structure from which it began. The calculation leaves out thermal and zero-point expansion.", "The magnetic order is undecided, since the lowest states are too close to rank with confidence. The spins lie 8.3 Å or more apart and hardly couple, so they would be paramagnetic at all but the lowest temperatures."]}, "run_times": {"this_property": ["r²SCAN+rVV10 single point with band energies, 6 runs (57 atoms, 80 k-points, spin-polarised): from 38 s (bands at 1 k-point) to 3.1 min (bands at 320 k-points) on 16 vCPUs (AMD EPYC), summing to 11 min.", "BoltzTraP2, band interpolation and Boltzmann transport (57 atoms, 4 bands, 576 irreducible k-points): 6 s on 4 vCPUs (Intel Xeon).", "Together these used 2.9 vCPU-hours."]}}